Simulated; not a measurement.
{"formula": "Sc4Mg5Zr4", "space_group": "I4/m", "property": "orbital make-up of the electronic states", "method": {"name": "r²SCAN, with Löwdin's projections of the states", "program": "our DFT code", "known_error": "In our tests on 61 crystals, our DFT code and VASP agreed within 0.05 eV on a centre and 1 point on a share nine times in ten, but another choice of orbitals often changes a share by 10 to 60% of itself, and typically moves a centre by 0.1 eV, or by 0.3 for an early metal's d and 0.7 for a metal's p."}, "notes": ["Our DFT code projects the states on free atoms' orbitals, made orthogonal by Löwdin's method, and our own script averages over energy, so counts and shares are approximate.", "A shell's centre is the mean energy of the middle 80% of its filled states, over all its element's atoms, and its marks are the means around their 10% and 90% points. Its count includes its share of the bonds, so a formally empty shell has one too.", "Energies are from the Fermi level, and states are counted down to −17 eV. A shell may have gaps between its marks, so its centre is a mean and needn't be a level. Weight in a distant band can pull a mark far out, and the centre too.", "Densities of states are of both spins, and are converged to about 5%, except beside narrow peaks and in dips. Those at the Fermi level are averaged over about 0.1 eV, so beside a steep edge they take in its tail.", "The rest of the states lies in shells that aren't named, such as most elements' outer s, or in no orbital, as between the atoms. Most metals' empty p shells aren't projected on, so their neighbours' counts and shares take in part of that weight.", "The d shell of Sc is wide enough to take in part of the neighbours' states, so its weight in the filled states and at the Fermi level can be too high.", "The remaining notes are on the crystal's structure and ground state.", "r²SCAN can give a metal moments that are too large, or that the real one lacks, and can choose the wrong order."], "caution": "The crystal's structure or ground state is in some doubt; see the notes after the results.", "values": {"filled_shells": {"Sc 3d": {"electrons_per_atom": 1.9, "centre_eV": -1.01, "lower_mark_eV": -2.5, "upper_mark_eV": -0.2}, "Zr 4d": {"electrons_per_atom": 3.3, "centre_eV": -1.3, "lower_mark_eV": -2.4, "upper_mark_eV": -0.3}}, "states_at_the_fermi_level_per_eV_per_atom": 0.86, "mean_states_per_eV_per_atom_in_ranges_from_the_fermi_level": {"−1.5 to 0 eV": 0.92, "−0.3 to 0 eV": 0.79, "0 to 0.3 eV": 0.94, "0 to 1.5 eV": 1.02}, "shares_at_the_fermi_level_percent": {"Sc 3d": 39, "Zr 4d": 35, "the rest": 25}, "states_at_the_fermi_level_per_eV_per_atom_of_its_element": {"Sc 3d": 1.1, "Zr 4d": 0.99}}, "structure": {"cell": {"a": 13.531, "c": 3.336}, "sites": [["Sc", "8h", 0.1467, 0.248, 0], ["Mg", "2a", 0, 0, 0], ["Mg", "8h", 0.3209, 0.4517, 0], ["Zr", "8h", 0.0503, 0.6249, 0]], "relaxed_in": "r²SCAN", "starting_structure": "a calculated one from the Alexandria database"}, "ground_state": {"method": "r²SCAN", "program": "our DFT code", "energy_above_hull_meV_per_atom": 67, "magnetic_order": "ferromagnetic", "kind_of_order_is_decided_in_this_method": false}, "notes_on_the_results": {"notes": ["Within 1.5 eV of the Fermi level the density of states, per eV and atom and averaged over about 0.1 eV, is highest (1.22) at the upper end of that range. Within 1.5 eV of the Fermi level it is lowest (0.76) at −0.15 eV.", "The remaining notes are on the crystal's structure and ground state.", "The magnetic order is undecided, since the lowest states are too close to rank with confidence."]}, "run_times": {"this_property": ["Our DFT code, r²SCAN single point with density of states (13 atoms, 11×11×11 k-mesh, 20×20×20 k-mesh for the density of states, spin-polarised): 5.3 min on 16 vCPUs (AMD EPYC)."]}}